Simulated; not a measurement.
{"formula": "Na4LiCe3Se8", "space_group": "R-3m", "property": "orbital make-up of the electronic states", "method": {"name": "r²SCAN+rVV10, with Löwdin's projections of the states", "program": "our DFT code", "known_error": "In our tests on 61 crystals, our DFT code and VASP agreed within 0.05 eV on a centre and 1 point on a share nine times in ten, but another choice of orbitals often changes a share by 10 to 60% of itself, and typically moves a centre by 0.1 eV, or by 0.3 for an early metal's d and 0.7 for a metal's p."}, "notes": ["Our DFT code projects the states on free atoms' orbitals, made orthogonal by Löwdin's method, and our own script averages over energy, so counts and shares are approximate.", "A shell's centre is the mean energy of the middle 80% of its filled states, over all its element's atoms, and its marks are the means around their 10% and 90% points. Its count includes its share of the bonds, so a formally empty shell has one too.", "Energies are from the Fermi level, and states are counted down to −12 eV, or −17 for Ce 5d and Se 4p. A shell may have gaps between its marks, so its centre is a mean and needn't be a level. Weight in a distant band can pull a mark far out, and the centre too.", "Densities of states are of both spins, and are converged to about 5%, except beside narrow peaks and in dips. Those at the Fermi level are averaged over about 0.1 eV, so beside a steep edge they take in its tail.", "Most metals' empty p shells aren't projected on, so their neighbours' counts and shares take in part of that weight.", "The d shell of Ce is wide enough to take in part of the neighbours' states, so its weight in the filled states and at the Fermi level can be too high.", "These states are calculated without spin–orbit coupling, which would split Ce 4f and Se 4p.", "The remaining notes are on the crystal's structure and ground state.", "r²SCAN leaves the 4f electron of trivalent Ce at the Fermi level, which can make an insulator a metal. A partly filled 4f shell has several states in r²SCAN, and a calculation can end in one that is up to 0.1 eV per atom above the lowest.", "r²SCAN+rVV10 can give a metal moments that are too large, or that the real one lacks, and can choose the wrong order."], "caution": "The crystal's structure or ground state is in some doubt; see the notes after the results.", "structure": {"cell": {"a": 8.367, "c": 20.356}, "sites": [["Na", "3a", 0, 0, 0], ["Na", "9e", 0.5, 0, 0], ["Li", "3b", 0, 0, 0.5], ["Ce", "9d", 0.5, 0, 0.5], ["Se", "6c", 0, 0, 0.2471], ["Se", "18h", 0.1649, 0.8351, 0.09]], "relaxed_in": "r²SCAN+rVV10", "starting_structure": "a calculated one from the Alexandria database"}, "values": {"filled_shells": {"Ce 5d": {"electrons_per_atom": 2.1, "centre_eV": null, "lower_mark_eV": null, "upper_mark_eV": -1.7}, "Ce 4f": {"electrons_per_atom": 1.1, "centre_eV": -0.95, "lower_mark_eV": -2.1, "upper_mark_eV": 0.0}, "Se 4p": {"electrons_per_atom": 4.7, "centre_eV": -2.08, "lower_mark_eV": -3.2, "upper_mark_eV": -1.0}}, "states_at_the_fermi_level_per_eV_per_atom": 0.89, "mean_states_per_eV_per_atom_in_ranges_from_the_fermi_level": {"−1.5 to 0 eV": 0.61, "−0.3 to 0 eV": 0.21, "0 to 0.3 eV": 0.42, "0 to 1.5 eV": 1.71}, "shares_at_the_fermi_level_percent": {"Ce 4f": 99}, "states_at_the_fermi_level_per_eV_per_atom_of_its_element": {"Ce 5d": 0.007, "Ce 4f": 4.74, "Se 4p": 0.005}}, "ground_state": {"method": "r²SCAN+rVV10", "program": "our DFT code", "energy_above_hull_meV_per_atom": 23, "magnetic_order": "ferromagnetic", "kind_of_order_is_decided_in_this_method": false}, "notes_on_the_results": {"notes": ["Part of Ce 5d lies far down, among the s bands, which pull its lower mark down to −11.3 eV, and can pull its centre too, which comes out at −3.41 eV, so neither is given as a value.", "Within 1.5 eV of the Fermi level the density of states, per eV and atom and averaged over about 0.1 eV, is highest (4.89) at +0.90 eV. It stays above half of that from +0.73 to +1.18 eV. Unaveraged, it is under 0.002, as in a gap or a very light band, from about −0.63 to −0.07 eV.", "The remaining notes are on the crystal's structure and ground state.", "The magnetic order is undecided, since the lowest states are too close to rank with confidence.", "The ground state's Fermi level lies less than 0.1 eV above a gap of about 0.6 eV, with 1 electron between them for every 16 atoms, and less than 0.1 eV below a gap of about 0.4 eV, with 2 holes between them for every 16 atoms."]}, "run_times": {"this_property": ["Our DFT code, r²SCAN+rVV10 single point with density of states (16 atoms, 5×5×5 k-mesh, 10×10×10 k-mesh for the density of states, spin-polarised): 2.8 min on 16 vCPUs (Intel Xeon)."]}}